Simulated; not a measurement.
{"formula": "MgNb2Ir3Sb3", "space_group": "Cc", "property": "Mössbauer parameters", "of": {"nucleus": "121Sb"}, "method": {"name": "r²SCAN", "program": "dft", "known_error": "In our tests its isomer shifts missed 16 measured ones by 0.5 mm/s on average, and its quadrupole couplings missed 83 measured ones of various elements, three of them Sb's, by 10% in the median."}, "notes": ["The parameters are for atoms at rest. Velocities are for the γ ray of 37.13 keV. The coupling is eQVzz, for the ground level's tabulated quadrupole moment Q of −543 mb (Stone, IAEA, INDC(NDS)-0833, 2021). A site's number counts its element's sites in the structure's order.", "The isomer shift is against InSb, from the density at the nucleus by a straight line that is fitted to the measured shifts of 16 sites. In our tests that line put InSb itself at +0.47 mm/s, and not at zero. How well it ranks similar crystals hasn't been tested.", "Spin–orbit coupling is left out, which can move the gradients at and beside Ir and Sb. In our tests it moved some heavy elements' by next to nothing, and Bi's in Bi₂Se₃ by over half.", "Where the asymmetry is near 1, the signs and Vzz's axis say little."], "caution": "The crystal's structure or ground state is in some doubt; see the notes after the results.", "values": {"sites": {"Sb1": {"isomer_shift_mm_per_s": 2.66, "quadrupole_coupling_mm_per_s": 2.61, "Vzz_1e21_V_per_m2": -5.96, "asymmetry": 0.35, "Vzz_axis": "at 87° to its shortest bond (to Ir)"}, "Sb2": {"isomer_shift_mm_per_s": 2.78, "quadrupole_coupling_mm_per_s": -1.98, "Vzz_1e21_V_per_m2": 4.52, "asymmetry": 0.23, "Vzz_axis": "at 65° to its shortest bond (to Ir)"}, "Sb3": {"isomer_shift_mm_per_s": 2.77, "quadrupole_coupling_mm_per_s": 2.64, "Vzz_1e21_V_per_m2": -6.01, "asymmetry": 0.85, "Vzz_axis": "at 47° to its shortest bond (to Ir)"}}, "mean_isomer_shift_mm_per_s": 2.74}, "structure": {"cell": {"a": 7.61, "b": 13.176, "c": 7.618, "beta": 109.52}, "sites": [["Mg", "4a", 0, 0.0856, 0], ["Nb", "4a", 0.0024, 0.2514, 0.505], ["Nb", "4a", 0.0046, 0.4169, 0.005], ["Ir", "4a", 0.3649, 0.407, 0.1148], ["Ir", "4a", 0.3722, 0.2408, 0.6367], ["Ir", "4a", 0.3953, 0.0833, 0.1361], ["Sb", "4a", 0.2417, 0.0776, 0.7562], ["Sb", "4a", 0.2506, 0.247, 0.2576], ["Sb", "4a", 0.2654, 0.4198, 0.7484]], "relaxed_in": "r²SCAN", "starting_structure": "a calculated one from the Open Quantum Materials Database"}, "ground_state": {"method": "r²SCAN", "program": "dft", "energy_above_hull_meV_per_atom": 0, "magnetic_order": "none"}, "notes_on_the_results": {"notes": ["By Löwdin's projections, Sb1's valence shell holds 1.57 s and 3.70 p electrons, of which the p orbital along the axis of Vzz holds 1.26 electrons, and the two across it 1.22 each on average; Sb2's valence shell holds 1.55 s and 3.69 p electrons, of which the p orbital along the axis of Vzz holds 1.26 electrons, and the two across it 1.21 each on average; Sb3's valence shell holds 1.56 s and 3.67 p electrons, of which the p orbital along the axis of Vzz holds 1.24 electrons, and the two across it 1.21 each on average. These counts move charge from anions to cations, so they compare only between sites with like neighbours, and to about 0.03 electron. In our tests an imbalance of under 0.2 electron followed the gradient poorly. In a few test crystals an s electron was worth about −19 mm/s of shift, and a p electron +1.", "The remaining notes are on the crystal's structure and ground state.", "Without spin–orbit coupling, a narrow gap in r²SCAN of a compound of Sb, Te, Hg or Tl can be too wide as well as too narrow."]}, "run_times": {"this_property": ["r²SCAN single point with electric field gradients (18 atoms, 96 k-points): 19 s on 16 vCPUs (AMD EPYC).", "r²SCAN single point (18 atoms, 96 k-points): 28 s on 16 vCPUs (AMD EPYC).", "Together these used 13 vCPU-minutes."]}}